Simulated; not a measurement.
{"formula": "C4H2N2NiO5S", "space_group": "P2_1", "property": "effective masses", "method": {"name": "r²SCAN+rVV10 without spin–orbit coupling or phonons, as the bare bands' conductivity masses, averaged over each edge's carriers at 300 K", "program": "The DFT code and BoltzTraP2 26.3.1"}, "notes": ["A carrier's mass is the harmonic mean over directions.", "The distance to the next band is the least at one k-point, among the states within 0.1 eV of the edge.", "The moments are held in their order, which a real crystal may have lost at 300 K. Another order, even of nearly the same energy, can halve or double a heavy mass.", "Values are capped at 50 mₑ. A heavier mass is only rough, and the interpolation's noise can make it far too light.", "Coordinates of k are in the reciprocal axes of the conventional cell.", "The remaining notes are on the crystal's structure and ground state.", "Without a U, the gap in r²SCAN+rVV10 of a compound with moments on an open d shell can be several times too narrow.", "r²SCAN+rVV10 can choose the wrong magnetic order, or give one to a crystal that really has none."], "caution": "Some of these results are doubtful; see the notes after them.", "values": {"electron_mass_mₑ": 15, "electron_masses_by_direction_mₑ": {"along b": 6.1, "along a": 36, "normal to the ab plane": "over 50"}, "electron_density_of_states_mass_mₑ": 13, "effective_density_of_conduction_states_at_300_K_per_cm3": 1.1e+21, "conduction_bottom_at": "Γ", "distance_to_the_next_conduction_band_of_its_spin_eV": 0.01, "hole_mass_mₑ": 40, "hole_masses_by_direction_mₑ": {"along b": 24, "along a": 32, "normal to the ab plane": "over 50"}, "hole_density_of_states_mass_mₑ": 18, "effective_density_of_valence_states_at_300_K_per_cm3": 1.9e+21, "valence_top_at": "zone-boundary point k = (0, 0, 0.5)", "distance_to_the_next_valence_band_of_its_spin_eV": 0.01}, "structure": {"cell": {"a": 7.037, "b": 7.018, "c": 12.971, "beta": 91.44}, "sites": [["Ni", "2a", 0.2054, 0, 0.3191], ["Ni", "2a", 0.2795, 0.996, 0.8201], ["C", "2a", 0.0917, 0.6901, 0.192], ["C", "2a", 0.1904, 0.824, 0.121], ["C", "2a", 0.2026, 0.6588, 0.9352], ["C", "2a", 0.228, 0.8133, 0.0146], ["C", "2a", 0.4029, 0.9243, 0.5103], ["C", "2a", 0.4195, 0.9302, 0.6191], ["C", "2a", 0.4235, 0.3703, 0.3064], ["C", "2a", 0.451, 0.407, 0.5717], ["O", "2a", -0.0052, 0.5601, 0.152], ["O", "2a", 0.0646, 0.5866, 0.6718], ["O", "2a", 0.1064, 0.7304, 0.2868], ["O", "2a", 0.1745, 0.4916, 0.9601], ["O", "2a", 0.2212, 0.717, 0.8425], ["O", "2a", 0.2806, 0.3913, 0.5481], ["O", "2a", 0.289, 0.2762, 0.3404], ["O", "2a", 0.3585, 0.2721, 0.8295], ["O", "2a", 0.4491, 0.4145, 0.2134], ["O", "2a", 0.4811, 0.9189, 0.3361], ["N", "2a", 0.2259, 0.9624, 0.4771], ["N", "2a", 0.2351, 0.993, 0.1613], ["N", "2a", 0.257, 0.9816, 0.6621], ["N", "2a", 0.3002, 0.9752, 0.9798], ["H", "2a", 0.1276, 0.6221, 0.7379], ["H", "2a", 0.1477, 0.4957, 0.6359], ["H", "2a", 0.2751, 0.3586, 0.8681], ["H", "2a", 0.4024, 0.3366, 0.767], ["S", "2a", 0.0916, 0.0106, 0.5734], ["S", "2a", 0.3179, 0.1317, 0.0719]], "relaxed_in": "r²SCAN+rVV10", "starting_structure": "a measured one from the Crystallography Open Database"}, "ground_state": {"method": "r²SCAN+rVV10", "program": "dft", "energy_above_hull_meV_per_atom": 178, "magnetic_order": "antiferromagnetic"}, "notes_on_the_results": {"notes": ["The conduction band comes within 0.02 eV of its bottom at the zone-boundary point k = (0, 0, 0.5) too.", "Electrons, whose edge lies at Γ: 6.10 mₑ along b, 35.5 along a and 470 normal to the ab plane, with a harmonic mean of 15.5. Their band comes within 0.02 eV of that edge at the zone-boundary point k = (0, 0, 0.5), where the gap counts as direct. Their density-of-states mass, with all bands and valleys, is 12.5 mₑ. At the edge's own wavevector, the next band of its spin lies 0.03 eV higher. Among the states within 0.1 eV of the edge, that vertical distance falls to about 0.01 eV.", "Holes, whose edge lies at the zone-boundary point k = (0, 0, 0.5): 23.6 mₑ along b, 32.4 along a and 530 normal to the ab plane, with a harmonic mean of 39.9. Their density-of-states mass, with all bands and valleys, is 17.8 mₑ. At the edge's own wavevector, the next band of its spin lies 0.03 eV lower. Among the states within 0.1 eV of the edge, that vertical distance falls to about 0.01 eV.", "HSE06 puts the conduction bottom at zone-boundary point k = (0.5, 0, 0), so the electrons' masses may differ from these.", "HSE06 puts the valence top at zone-boundary point k = (0.5, 0, 0), so the holes' masses may differ from these."], "on_the_method": {"known_error": "We have no test on magnets or on bands as narrow as its electrons' and holes', whose masses depend strongly on the functional, and whose real carriers often hop as small polarons."}}, "run_times": {"this_property": ["r²SCAN+rVV10 single point with band energies, 5 runs (60 atoms, 64 k-points, spin-polarised): from 78 s (bands at 2 k-points) to 8.4 min (bands at 320 k-points) on 16 vCPUs (AMD EPYC), summing to 23 min.", "BoltzTraP2, band interpolation and Boltzmann transport (60 atoms, 28 bands, 207 irreducible k-points): 4 s on 4 vCPUs (AMD EPYC).", "Together these used 6.1 vCPU-hours."]}}